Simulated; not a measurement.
{"formula": "Eu3MgTa2O9", "space_group": "P-3m1", "property": "effective masses", "method": {"name": "r²SCAN without spin–orbit coupling or phonons, as the bare bands' conductivity masses, averaged over each edge's carriers at 300 K", "program": "The DFT code and BoltzTraP2 26.3.1", "known_error": "We have no test on magnets or on bands as narrow as its holes', whose masses depend strongly on the functional, and whose real carriers often hop as small polarons."}, "notes": ["A carrier's mass is the harmonic mean over directions.", "The distance to the next band is the least at one k-point, among the states within 0.1 eV of the edge.", "A density-of-states mass is that of one band with both spins which would hold as many carriers.", "The moments are held in their order, which a real crystal may have lost at 300 K. Another order, even of nearly the same energy, can halve or double a heavy mass.", "Values are capped at 50 mₑ. A heavier mass is only rough, and the interpolation's noise can make it far too light.", "r²SCAN puts europium's filled 4f states too high, so the holes here may be theirs where a real crystal's aren't.", "The remaining notes are on the crystal's structure and ground state.", "r²SCAN can make the volume of a compound of divalent Eu 5% too small.", "r²SCAN puts europium's filled 4f states too high, so the real gap may be much wider than r²SCAN's.", "With spin–orbit coupling a gap in r²SCAN is usually too narrow, so it needn't be nearer the real one than the gap without.", "r²SCAN can choose the wrong magnetic order, or give one to a crystal that really has none."], "caution": "Some of these results are doubtful; see the notes after them.", "values": {"electron_mass_mₑ": 0.59, "electron_masses_by_direction_mₑ": {"in the ab plane": 0.57, "along c": 0.64}, "electron_density_of_states_mass_mₑ": 0.34, "effective_density_of_conduction_states_at_300_K_per_cm3": 5e+18, "conduction_bottom_at": "Γ", "distance_to_the_next_conduction_band_of_its_spin_eV": 0.11, "distance_to_the_conduction_bottom_of_the_other_spin_eV": 0.18, "hole_mass_mₑ": 38, "hole_masses_by_direction_mₑ": {"in the ab plane": 31, "along c": "over 50"}, "hole_density_of_states_mass_mₑ": 23, "effective_density_of_valence_states_at_300_K_per_cm3": 2.8e+21, "valence_top_at": "Γ", "distance_to_the_next_valence_band_of_its_spin_eV": 0.0, "distance_to_the_valence_top_of_the_other_spin_eV": "over 3"}, "structure": {"cell": {"a": 5.643, "c": 6.938}, "sites": [["Eu", "1a", 0, 0, 0], ["Eu", "2d", "1/3", "2/3", 0.3408], ["Mg", "1b", 0, 0, 0.5], ["Ta", "2d", "1/3", "2/3", 0.8218], ["O", "3e", 0.5, 0, 0], ["O", "6i", 0.1687, 0.8313, 0.671]], "relaxed_in": "r²SCAN", "starting_structure": "a calculated one from the Open Quantum Materials Database"}, "ground_state": {"method": "r²SCAN", "program": "dft", "energy_above_hull_meV_per_atom": 4, "magnetic_order": "ferromagnetic"}, "notes_on_the_results": {"notes": ["Spin–orbit coupling, which is left out, takes much of r²SCAN's gap, so the real masses may be far from these, and even several times lighter.", "Holes, whose edge lies at Γ: 31.0 mₑ in the ab plane and 70 along c, with a harmonic mean of 38.0. Their density-of-states mass, that of one band with both spins which would hold as many carriers as all their valleys do, is 23.3 mₑ. At the edge's own wavevector, the next band of its spin lies 0.02 eV lower. Among the states within 0.1 eV of the edge, that vertical distance falls to zero. The other spin's edge lies about 3.56 eV lower.", "The gap of these bands, 0.25 eV, is well under HSE06's, 2.01, so their edges may be other states than the real ones, or have other shapes.", "The remaining notes are on the crystal's structure and ground state.", "Going by its formulas, the lowest mixture of competing phases holds more trivalent Eu than the crystal does. r²SCAN binds that ion too weakly, and so puts the crystal too low against that mixture."]}, "run_times": {"this_property": ["r²SCAN single point with band energies, 7 runs (15 atoms, 288 k-points, spin-polarised): from 5 s (bands at 3 k-points) to 52 s (bands at 320 k-points) on 16 vCPUs, summing to 2.2 min.", "BoltzTraP2, band interpolation and Boltzmann transport (15 atoms, 27 bands, 271 irreducible k-points): 18 s on 4 vCPUs (AMD EPYC).", "Together these used 37 vCPU-minutes."]}}